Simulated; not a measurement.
{"series": "On ZnF₂(110), a compound of Al hands one Cl to one Zn atom, and leaves with one of the surface's halogen atoms", "what_changes": "the ligands that stay", "about": "These values are gathered from the members' own records, and the series may have further members that aren't given here. A pair of members is compared in the methods that have both. The methods disagree on it if two put it in opposite orders, each by more than any stated margin, and it's otherwise too close to tell if one is within that margin. Signs are counted likewise. A percentage is null where the mean size is within the margin. Agreement between methods doesn't show that they're right.", "quantities": [{"quantity": "the largest rise on the whole way from the reactants to the products, any desorption included, in eV", "methods_and_checks": ["A model of a step in thermal atomic layer etching. Materials and reagents are varied systematically, so this pair needn't be a known or workable etch. A star marks what is bound to the surface. Each gas is the one written molecule, though some would condense or form dimers, as those of Al and Ga do strongly. Plane-wave PAW DFT on slabs in the DFT code, with no zero-point terms. A learned potential proposed the structures, r²SCAN+rVV10 converged them, and any other method is a single point on those. This sort missed our check against the temperatures at which chlorosilanes begin to exchange Cl for F on fluoride powders, which tests only an order. Over 14 cases, the path's highest point over the free reagent in r²SCAN+rVV10 put 16 of 22 like pairs (73%) in the measured order, where the mark was 75% and chance gives 50%. No other reagent or sort of surface was tested. Si(CH₃)₄, which doesn't react, lay above SiCl₄ on 5 of the 5 fluorides that have both values, where the mark was 5 of 6. No single step's measured barrier was found. RPBE has no dispersion term, so can put a state that dispersion binds, as it does a large adsorbed molecule, far too high. The methods' agreement is therefore also counted without it. A search with twice the effort and another seed led DFT to a highest saddle or a product over 0.1 eV lower in 8 of 28 repeated cases (by up to 1.19 eV), and to another sort of outcome in 3. On bare oxides alone, it found a lower one in 4 of 7. "], "members": [{"member": "AlCl(CH₃)₂", "note": "F* + AlCl(CH₃)₂ → Cl* + AlF(CH₃)₂. Al goes to a bridging F of the same Zn atom. The Al–F bond is already made at the path's start, and its forming may have a barrier. In r²SCAN+rVV10 this path's own products lie 2.0 eV above the saddle. Its path ends far above the lowest product."}, {"member": "AlCl₂(CH₃)", "note": "F* + AlCl₂(CH₃) → Cl* + AlFCl(CH₃). Al goes to a bridging F that isn't bonded to that Zn atom. In r²SCAN+rVV10 it is the leaving molecule's desorption (with any later settling of the surface), after the exchange, from the most strongly bound state that a separate search found, into which no path was calculated. Along the path alone it's 2.28 eV. No saddle was found on its path.", "r²SCAN+rVV10": 2.89, "HSE06-D3(BJ)": 2.69, "rev-vdW-DF2": 2.33, "RPBE": 1.19, "ωB97M-V": 2.76}, {"member": "AlCl₃", "note": "F* + AlCl₃ → Cl* + AlFCl₂. Al goes to a bridging F that isn't bonded to that Zn atom. In r²SCAN+rVV10 it is the leaving molecule's desorption (with any later settling of the surface), after the exchange, from the most strongly bound state that a separate search found, into which no path was calculated. Along the path alone it's 2.41 eV. No saddle was found on its path.", "r²SCAN+rVV10": 2.98, "HSE06-D3(BJ)": 2.83, "rev-vdW-DF2": 2.36, "RPBE": 1.03, "ωB97M-V": 2.82}], "agreement": {"margin": 0.03, "all methods but RPBE": {"on_each_member's_sign": {"agree": 2, "disagree": 0}, "on_each_pair's_order": {"agree": 0, "disagree": 0, "too_close_to_tell": 1}}, "all methods": {"on_each_member's_sign": {"agree": 2, "disagree": 0}, "on_each_pair's_order": {"agree": 0, "disagree": 1}}, "HSE06-D3(BJ) against r²SCAN+rVV10": {"on_each_member's_sign": {"agree": 2, "disagree": 0}, "on_each_pair's_order": {"agree": 1, "disagree": 0}, "mean_difference": -0.175, "mean_absolute_difference_as_percent_of_the_mean_size": 6.0, "mean_absolute_difference_in_changes_between_members_as_percent_of_their_mean_size": 55.6}, "rev-vdW-DF2 against r²SCAN+rVV10": {"on_each_member's_sign": {"agree": 2, "disagree": 0}, "on_each_pair's_order": {"agree": 0, "disagree": 0, "too_close_to_tell": 1}, "mean_difference": -0.59, "mean_absolute_difference_as_percent_of_the_mean_size": 20.1, "mean_absolute_difference_in_changes_between_members_as_percent_of_their_mean_size": 66.7}, "ωB97M-V against r²SCAN+rVV10": {"on_each_member's_sign": {"agree": 2, "disagree": 0}, "on_each_pair's_order": {"agree": 1, "disagree": 0}, "mean_difference": -0.145, "mean_absolute_difference_as_percent_of_the_mean_size": 4.9, "mean_absolute_difference_in_changes_between_members_as_percent_of_their_mean_size": 33.3}, "RPBE against r²SCAN+rVV10": {"on_each_member's_sign": {"agree": 2, "disagree": 0}, "on_each_pair's_order": {"agree": 0, "disagree": 1}, "mean_difference": -1.83, "mean_absolute_difference_as_percent_of_the_mean_size": 62.2, "mean_absolute_difference_in_changes_between_members_as_percent_of_their_mean_size": 277.8}}}, {"quantity": "the adsorption energy, in eV", "methods_and_checks": ["A model of a step in thermal atomic layer etching. Materials and reagents are varied systematically, so this pair needn't be a known or workable etch. A star marks what is bound to the surface. Each gas is the one written molecule, though some would condense or form dimers, as those of Al and Ga do strongly. Plane-wave PAW DFT on slabs in the DFT code, with no zero-point terms. A learned potential proposed the structures, r²SCAN+rVV10 converged them, and any other method is a single point on those. This sort missed our check against the temperatures at which chlorosilanes begin to exchange Cl for F on fluoride powders, which tests only an order. Over 14 cases, the path's highest point over the free reagent in r²SCAN+rVV10 put 16 of 22 like pairs (73%) in the measured order, where the mark was 75% and chance gives 50%. No other reagent or sort of surface was tested. Si(CH₃)₄, which doesn't react, lay above SiCl₄ on 5 of the 5 fluorides that have both values, where the mark was 5 of 6. No single step's measured barrier was found. RPBE has no dispersion term, so can put a state that dispersion binds, as it does a large adsorbed molecule, far too high. The methods' agreement is therefore also counted without it. A search with twice the effort and another seed led DFT to a highest saddle or a product over 0.1 eV lower in 8 of 28 repeated cases (by up to 1.19 eV), and to another sort of outcome in 3. On bare oxides alone, it found a lower one in 4 of 7. "], "members": [{"member": "AlCl(CH₃)₂", "note": "F* + AlCl(CH₃)₂ → Cl* + AlF(CH₃)₂. The gas is bound as an adduct, by its Al to the surface's F. Its own record lists a doubt.", "r²SCAN+rVV10": -2.22, "HSE06-D3(BJ)": -1.97, "rev-vdW-DF2": -1.73, "RPBE": -0.29, "ωB97M-V": -2.1}, {"member": "AlCl₂(CH₃)", "note": "F* + AlCl₂(CH₃) → Cl* + AlFCl(CH₃). The gas is bound as an adduct, by its Al to the surface's F.", "r²SCAN+rVV10": -2.77, "HSE06-D3(BJ)": -2.59, "rev-vdW-DF2": -2.32, "RPBE": -1.0, "ωB97M-V": -2.69}, {"member": "AlCl₃", "note": "F* + AlCl₃ → Cl* + AlFCl₂. The gas is bound as an adduct, by its Al to the surface's F.", "r²SCAN+rVV10": -2.89, "HSE06-D3(BJ)": -2.73, "rev-vdW-DF2": -2.4, "RPBE": -1.06, "ωB97M-V": -2.82}], "agreement": {"margin": 0.03, "all methods but RPBE": {"on_each_member's_sign": {"agree": 3, "disagree": 0}, "on_each_pair's_order": {"agree": 3, "disagree": 0}}, "all methods": {"on_each_member's_sign": {"agree": 3, "disagree": 0}, "on_each_pair's_order": {"agree": 3, "disagree": 0}}, "HSE06-D3(BJ) against r²SCAN+rVV10": {"on_each_member's_sign": {"agree": 3, "disagree": 0}, "on_each_pair's_order": {"agree": 3, "disagree": 0}, "mean_difference": 0.197, "mean_absolute_difference_as_percent_of_the_mean_size": 7.5, "mean_absolute_difference_in_changes_between_members_as_percent_of_their_mean_size": 13.4}, "rev-vdW-DF2 against r²SCAN+rVV10": {"on_each_member's_sign": {"agree": 3, "disagree": 0}, "on_each_pair's_order": {"agree": 3, "disagree": 0}, "mean_difference": 0.477, "mean_absolute_difference_as_percent_of_the_mean_size": 18.1, "mean_absolute_difference_in_changes_between_members_as_percent_of_their_mean_size": 6.0}, "ωB97M-V against r²SCAN+rVV10": {"on_each_member's_sign": {"agree": 3, "disagree": 0}, "on_each_pair's_order": {"agree": 3, "disagree": 0}, "mean_difference": 0.09, "mean_absolute_difference_as_percent_of_the_mean_size": 3.4, "mean_absolute_difference_in_changes_between_members_as_percent_of_their_mean_size": 7.5}, "RPBE against r²SCAN+rVV10": {"on_each_member's_sign": {"agree": 3, "disagree": 0}, "on_each_pair's_order": {"agree": 3, "disagree": 0}, "mean_difference": 1.84, "mean_absolute_difference_as_percent_of_the_mean_size": 70.2, "mean_absolute_difference_in_changes_between_members_as_percent_of_their_mean_size": 23.9}}}, {"quantity": "the reaction energy, in eV", "methods_and_checks": ["A model of a step in thermal atomic layer etching. Materials and reagents are varied systematically, so this pair needn't be a known or workable etch. A star marks what is bound to the surface. Each gas is the one written molecule, though some would condense or form dimers, as those of Al and Ga do strongly. Plane-wave PAW DFT on slabs in the DFT code, with no zero-point terms. A learned potential proposed the structures, r²SCAN+rVV10 converged them, and any other method is a single point on those. This sort missed our check against the temperatures at which chlorosilanes begin to exchange Cl for F on fluoride powders, which tests only an order. Over 14 cases, the path's highest point over the free reagent in r²SCAN+rVV10 put 16 of 22 like pairs (73%) in the measured order, where the mark was 75% and chance gives 50%. No other reagent or sort of surface was tested. Si(CH₃)₄, which doesn't react, lay above SiCl₄ on 5 of the 5 fluorides that have both values, where the mark was 5 of 6. No single step's measured barrier was found. RPBE has no dispersion term, so can put a state that dispersion binds, as it does a large adsorbed molecule, far too high. The methods' agreement is therefore also counted without it. A search with twice the effort and another seed led DFT to a highest saddle or a product over 0.1 eV lower in 8 of 28 repeated cases (by up to 1.19 eV), and to another sort of outcome in 3. On bare oxides alone, it found a lower one in 4 of 7. "], "members": [{"member": "AlCl(CH₃)₂", "note": "F* + AlCl(CH₃)₂ → Cl* + AlF(CH₃)₂. The surface after is in the lowest form that was found with the ligand on that atom, and not the path's own. Its own record lists a doubt.", "r²SCAN+rVV10": -0.47, "rev-vdW-DF2": -0.53, "RPBE": -0.29, "HSE06-D3(BJ)": -0.45, "ωB97M-V": -0.5}, {"member": "AlCl₂(CH₃)", "note": "F* + AlCl₂(CH₃) → Cl* + AlFCl(CH₃).", "r²SCAN+rVV10": -0.49, "HSE06-D3(BJ)": -0.46, "rev-vdW-DF2": -0.55, "RPBE": -0.31, "ωB97M-V": -0.53}, {"member": "AlCl₃", "note": "F* + AlCl₃ → Cl* + AlFCl₂.", "r²SCAN+rVV10": -0.49, "HSE06-D3(BJ)": -0.45, "rev-vdW-DF2": -0.53, "RPBE": -0.29, "ωB97M-V": -0.52}], "agreement": {"margin": 0.03, "all methods but RPBE": {"on_each_member's_sign": {"agree": 3, "disagree": 0}, "on_each_pair's_order": {"agree": 0, "disagree": 0, "too_close_to_tell": 3}}, "all methods": {"on_each_member's_sign": {"agree": 3, "disagree": 0}, "on_each_pair's_order": {"agree": 0, "disagree": 0, "too_close_to_tell": 3}}, "rev-vdW-DF2 against r²SCAN+rVV10": {"on_each_member's_sign": {"agree": 3, "disagree": 0}, "on_each_pair's_order": {"agree": 0, "disagree": 0, "too_close_to_tell": 3}, "mean_difference": -0.0533, "mean_absolute_difference_as_percent_of_the_mean_size": 11.0, "mean_absolute_difference_in_changes_between_members_as_percent_of_their_mean_size": null}, "HSE06-D3(BJ) against r²SCAN+rVV10": {"on_each_member's_sign": {"agree": 3, "disagree": 0}, "on_each_pair's_order": {"agree": 0, "disagree": 0, "too_close_to_tell": 3}, "mean_difference": 0.03, "mean_absolute_difference_as_percent_of_the_mean_size": 6.2, "mean_absolute_difference_in_changes_between_members_as_percent_of_their_mean_size": null}, "ωB97M-V against r²SCAN+rVV10": {"on_each_member's_sign": {"agree": 3, "disagree": 0}, "on_each_pair's_order": {"agree": 0, "disagree": 0, "too_close_to_tell": 3}, "mean_difference": -0.0333, "mean_absolute_difference_as_percent_of_the_mean_size": 6.9, "mean_absolute_difference_in_changes_between_members_as_percent_of_their_mean_size": null}, "RPBE against r²SCAN+rVV10": {"on_each_member's_sign": {"agree": 3, "disagree": 0}, "on_each_pair's_order": {"agree": 0, "disagree": 0, "too_close_to_tell": 3}, "mean_difference": 0.187, "mean_absolute_difference_as_percent_of_the_mean_size": 38.6, "mean_absolute_difference_in_changes_between_members_as_percent_of_their_mean_size": null}}}]}